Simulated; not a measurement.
{"formula": "Ti4RhIr", "space_group": "C2/m", "property": "relaxed structure and formation energy", "method": {"name": "r²SCAN", "program": "dft", "known_error": "On alloys and other crystals with few anions or none in our tests, it missed measured formation enthalpies by 0.05 eV per atom and volumes by 1.5% on average. Its competing phases and elements may have used any of our builds. Put on one zero, their energies agreed within 0.13 meV per atom in nine of ten, but about one magnetic run in fifty ended in another state."}, "notes": ["A learned potential took the relaxation's first steps, and DFT finished it. No distortion of lower symmetry was looked for, except any that an order of spins or orbitals brings, so the crystal may be unstable against one.", "The values with spin–orbit coupling rest on a further run, with no atom moved. All the others leave it out.", "The hull is built from a list of measured and predicted phases of these elements, in the same method. Most of those were relaxed by a learned potential and then loosely by DFT, which in a few left the potential's cell as it was.", "In our tests the cohesive energies of 22 transition metals missed by 0.4 eV per atom on average, and a compound carries its elements' errors in proportion.", "The states at the Fermi level are averaged over about 0.1 eV.", "A label such as Ti1 counts that element's sites, in the structure's order.", "The formation energy is relative to ω-Ti (lower in r²SCAN than its usual form), fcc Rh and fcc Ir."], "caution": "Some of these results are doubtful; see the notes after them.", "values": {"formation_energy_eV_per_atom": -0.726, "energy_above_hull_meV_per_atom": 0, "cohesive_energy_eV_per_atom": 5.94, "band_gap_eV": 0.0, "states_at_fermi_level_per_eV_per_atom": 0.39, "unenhanced_sommerfeld_coefficient_mJ_per_K2_per_mol_of_atoms": 0.93, "density_g_per_cm3": 8.84, "volume_Å3_per_atom": 15.23, "magnetic_order": "none", "formation_energy_with_spin_orbit_eV_per_atom": -0.723, "band_gap_with_spin_orbit_eV": 0.0, "states_at_fermi_level_with_spin_orbit_per_eV_per_atom": 0.4, "dimensions_of_bonding": 3, "is_polar": false, "nearest_neighbours_Å": {"Ti–Rh": 2.67, "Ti–Ir": 2.68}, "neighbours": {"Ti1": "3 Ir (2 at 2.68 and 1 at 3.30 Å), 2 Rh at 2.68 Å and 9 Ti at 2.76 to 3.16 Å", "Ti2": "3 Rh (2 at 2.67 and 1 at 3.31 Å), 2 Ir at 2.68 Å and 9 Ti (4 at 2.77, 4 at 3.06 and 1 at 3.16 Å)", "Rh": "10 Ti (4 at 2.67, 4 at 2.68 and 2 at 3.31 Å), 2 Ir at 3.06 Å and 2 Rh at 3.06 Å", "Ir": "10 Ti (8 at 2.68 and 2 at 3.30 Å), 2 Rh at 3.06 Å and 2 Ir at 3.06 Å"}, "lowest_mixture_of_other_formulas": [{"formula": "Ti2Ir", "space_group": "I4/mmm", "share_of_atoms": 0.5, "formation_energy_eV_per_atom": -0.781, "structure_is_by_analogy": true}, {"formula": "Ti2Rh", "space_group": "I4/mmm", "share_of_atoms": 0.5, "formation_energy_eV_per_atom": -0.667, "structure_is_from": "the Materials Project"}], "energy_above_that_mixture_meV_per_atom": -2}, "structure": {"cell": {"a": 10.243, "b": 3.057, "c": 6.113, "beta": 107.31}, "sites": [["Ti", "4i", 0.3375, 0, 0.6687], ["Ti", "4i", 0.3389, 0, 0.1693], ["Rh", "2a", 0, 0, 0], ["Ir", "2c", 0, 0, 0.5]], "relaxed_in": "r²SCAN", "before_relaxation": {"source": "a calculated one from the Alexandria database", "space_group": "C2/m", "cell": {"a": 10.246, "b": 3.072, "c": 6.159, "beta": 107.45}, "sites": [["Ti", "4i", 0.3369, 0, 0.6682], ["Ti", "4i", 0.3383, 0, 0.1692], ["Rh", "2a", 0, 0, 0], ["Ir", "2c", 0, 0, 0.5]]}}, "notes_on_the_results": {"notes": ["Learned potentials relaxed some other structures of this formula and put them higher, and DFT didn't calculate them, so one may still be lower. The nearest is in space group P4/mmm, and is estimated to lie about 5 meV per atom higher.", "The relaxed crystal is itself among the listed phases, one from Alexandria.", "No lower state came from starting with parallel spins."]}, "run_times": {"relaxation_and_ground_state": ["The learned potential PET-MAD, first guess at the structure, which DFT may not use (6 atoms): 18 s on 4 vCPUs (AMD EPYC).", "r²SCAN single point, 5 runs (6 atoms): from 9 s (400 k-points, light settings) to 22 s (972 k-points) on 4 vCPUs (AMD EPYC), summing to 73 s.", "r²SCAN relaxation (6 atoms, 480 k-points, 6 steps): 16 s on 16 vCPUs (AMD EPYC).", "r²SCAN single point with band energies (6 atoms, 540 k-points, bands at 614 k-points): 13 s on 16 vCPUs (AMD EPYC).", "r²SCAN single point with density of states (6 atoms, 225 k-points, 1,800-point k-mesh for the density of states): 12 s on 16 vCPUs (AMD EPYC).", "r²SCAN+SOC single point with density of states (6 atoms, 225 k-points, 1,800-point k-mesh for the density of states): 22 s on 16 vCPUs (AMD EPYC).", "Together these used 23 vCPU-minutes."]}}